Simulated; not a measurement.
{"formula": "MgTi2Co2", "space_group": "P4/mbm", "property": "orbital make-up of the electronic states", "method": {"name": "r²SCAN, with Löwdin's projections of the states", "program": "our DFT code", "known_error": "In our tests on 61 crystals, our DFT code and VASP agreed within 0.05 eV on a centre and 1 point on a share nine times in ten, but another choice of orbitals often changes a share by 10 to 60% of itself, and typically moves a centre by 0.1 eV, or by 0.3 for an early metal's d and 0.7 for a metal's p."}, "notes": ["Our DFT code projects the states on free atoms' orbitals, made orthogonal by Löwdin's method, and our own script averages over energy, so counts and shares are approximate.", "A shell's centre is the mean energy of the middle 80% of its filled states, over all its element's atoms, and its marks are the means around their 10% and 90% points. Its count includes its share of the bonds, so a formally empty shell has one too.", "Energies are from the Fermi level, and states are counted down to −12 eV, or −17 for Ti 3d. A shell may have gaps between its marks, so its centre is a mean and needn't be a level. Weight in a distant band can pull a mark far out, and the centre too.", "Densities of states are of both spins, and are converged to about 5%, except beside narrow peaks and in dips. Those at the Fermi level are averaged over about 0.1 eV, so beside a steep edge they take in its tail.", "The rest of the states lies in shells that aren't named, such as most elements' outer s, or in no orbital, as between the atoms. Most metals' empty p shells aren't projected on, so their neighbours' counts and shares take in part of that weight.", "The remaining notes are on the crystal's structure and ground state.", "r²SCAN puts the magnetic metals Cr, Fe and Co too low in energy beside many of their compounds, so one that has been made can seem unstable, most of all where that element is among its competing phases."], "caution": "The crystal's structure or ground state is in some doubt; see the notes after the results.", "values": {"filled_shells": {"Ti 3d": {"electrons_per_atom": 3.0, "centre_eV": -1.95, "lower_mark_eV": -3.6, "upper_mark_eV": -0.3}, "Co 3d": {"electrons_per_atom": 7.9, "centre_eV": -1.93, "lower_mark_eV": -3.1, "upper_mark_eV": -0.9}}, "states_at_the_fermi_level_per_eV_per_atom": 0.6, "mean_states_per_eV_per_atom_in_ranges_from_the_fermi_level": {"−1.5 to 0 eV": 1.19, "−0.3 to 0 eV": 0.75, "0 to 0.3 eV": 0.57, "0 to 1.5 eV": 0.8}, "shares_at_the_fermi_level_percent": {"Ti 3d": 50, "Co 3d": 31, "the rest": 19}, "states_at_the_fermi_level_per_eV_per_atom_of_its_element": {"Ti 3d": 0.75, "Co 3d": 0.47}}, "structure": {"cell": {"a": 7.088, "c": 2.86}, "sites": [["Mg", "2a", 0, 0, 0], ["Ti", "4h", 0.1531, 0.6531, 0.5], ["Co", "4g", 0.3622, 0.8622, 0]], "relaxed_in": "r²SCAN", "starting_structure": "a calculated one from the Alexandria database"}, "ground_state": {"method": "r²SCAN", "program": "our DFT code", "energy_above_hull_meV_per_atom": 184, "magnetic_order": "antiferromagnetic"}, "notes_on_the_results": {"notes": ["Within 1.5 eV of the Fermi level the density of states, per eV and atom and averaged over about 0.1 eV, is highest (2.12) at −1.30 eV. Within 1.5 eV of the Fermi level it is lowest (0.56) at +0.15 eV.", "The remaining notes are on the crystal's structure and ground state.", "DFT often gives a metal weak moments that the real one lacks, so this one's may not be real."]}, "run_times": {"this_property": ["Our DFT code, r²SCAN single point with density of states (20 atoms, 7×7×7 k-mesh, 13×13×13 k-mesh for the density of states, spin-polarised): 4.9 min on 16 vCPUs (AMD EPYC)."]}}